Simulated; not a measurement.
{"formula": "GdMnGe2O7", "space_group": "Cmme", "property": "orbital make-up of the electronic states", "method": {"name": "r²SCAN+U (U = 1.7 eV on Mn), with Löwdin's projections of the states", "program": "our DFT code", "known_error": "In our tests on eleven compounds of Cr to Ni, VASP's U, which acts on other orbitals than our DFT code's, gave the d states 1 to 9 points more of the valence edge, in one made the lowest empty state another band's, and moved the d states' centre up by up to 0.4 eV and the anion's p down by up to 0.6 in the five where those were compared, while another choice of orbitals often changes a share by 10 to 60% of itself."}, "notes": ["Our DFT code projects the states on free atoms' orbitals, made orthogonal by Löwdin's method, and our own script averages over energy, so counts and shares are approximate.", "A shell's centre is the mean energy of the middle 80% of its filled states, over all its element's atoms, and its marks are the means around their 10% and 90% points. Its count includes its share of the bonds, so a formally empty shell has one too.", "What a shell has below the lowest energy that is counted, as in the 2s bands of N, O and F, is left out, so its count can be short.", "r²SCAN puts Gd's filled 4f states about 3 eV too high, and its empty ones too low.", "Energies are from the valence-band top, and states are counted down to −12 eV, or −17 for Ge 4s. A shell may have gaps between its marks, so its centre is a mean and needn't be a level. Weight in a distant band can pull a mark far out, and the centre too.", "The U lowers the filled states of the shell that it acts on and raises the empty ones, so these figures depend on its size.", "The shares of the highest filled and the lowest empty state are means over any states that are degenerate with them. Those within 0.3 eV can differ, since a flatter band nearby can outweigh that state.", "The rest of the states lies in shells that aren't named, such as most elements' outer s, or in no orbital, as between the atoms. Most metals' empty p shells aren't projected on, so their neighbours' counts and shares take in part of that weight.", "The d shell of Gd is wide enough to take in part of the neighbours' states, so its weight in the filled states can be too high.", "These states are calculated without spin–orbit coupling, which would split Gd 4f.", "The remaining notes are on the crystal's structure and ground state.", "In our tests on oxides, the gap in r²SCAN with a U missed measured ones by 0.5 eV on average, and was about as often too wide as too narrow.", "r²SCAN+U can choose the wrong magnetic order, or give one to a crystal that really has none."], "caution": "The crystal's structure or ground state is in some doubt; see the notes after the results.", "structure": {"cell": {"a": 7.867, "b": 13.531, "c": 4.751}, "sites": [["Gd", "4a", 0.25, 0, 0], ["Mn", "4e", 0.25, 0.25, 0], ["Ge", "8m", 0, 0.137, 0.4802], ["O", "4g", 0, 0.25, 0.685], ["O", "8m", 0, 0.0468, 0.7391], ["O", "16o", 0.1726, 0.1459, 0.2421]], "relaxed_in": "r²SCAN+U (U = 1.7 eV on Mn)", "starting_structure": "a calculated one from the Materials Project"}, "values": {"filled_shells": {"Gd 5d": {"electrons_per_atom": 1.1, "centre_eV": -3.1, "lower_mark_eV": -5.8, "upper_mark_eV": -1.3}, "Gd 4f": {"electrons_per_atom": 7.1, "centre_eV": -2.23, "lower_mark_eV": -2.7, "upper_mark_eV": -1.6}, "Mn 3d": {"electrons_per_atom": 4.9, "centre_eV": -3.41, "lower_mark_eV": -5.4, "upper_mark_eV": -0.9}, "Ge 4s": {"electrons_per_atom": 0.6, "centre_eV": -7.53, "lower_mark_eV": -8.4, "upper_mark_eV": -5.1}, "Ge 4p": {"electrons_per_atom": 0.9, "centre_eV": -4.57, "lower_mark_eV": -5.9, "upper_mark_eV": -2.6}, "O 2p": {"electrons_per_atom": 5.0, "centre_eV": -2.8, "lower_mark_eV": -5.9, "upper_mark_eV": -0.7}}, "shares_within_0.3_eV_of_the_valence_band_top_percent": {"O 2p": 92, "Mn 3d": 4, "Gd 4f": 2, "Gd 5d": 1, "the rest": 1}, "shares_within_0.3_eV_of_the_conduction_band_bottom_percent": {"Mn 3d": 53, "O 2p": 33, "Ge 4p": 3, "Ge 4s": 2, "Gd 5d": 1, "the rest": 8}, "shares_of_the_highest_filled_state_percent": {"O 2p": 92, "Mn 3d": 5, "Gd 4f": 1, "the rest": 1}, "shares_of_the_lowest_empty_state_percent": {"Mn 3d": 53, "O 2p": 31, "Ge 4p": 3, "Ge 4s": 2, "Gd 5d": 1, "the rest": 9}}, "ground_state": {"method": "r²SCAN+U", "program": "our DFT code", "energy_above_hull_meV_per_atom": 0, "magnetic_order": "antiferromagnetic", "kind_of_order_is_decided_in_this_method": false}, "notes_on_the_results": {"notes": ["The remaining notes are on the crystal's structure and ground state.", "The magnetic order is undecided, since the lowest states are too close to rank with confidence.", "The electrons with a U may settle in several states, and this is the lowest that a search found in this cell."]}, "run_times": {"this_property": ["Our DFT code, r²SCAN+U single point with density of states (22 atoms, 96 k-points, 768-point k-mesh for the density of states, spin-polarised): 3.5 min on 16 vCPUs (AMD EPYC)."]}}